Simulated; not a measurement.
{"formula": "NiIr8", "space_group": "I4/mmm", "property": "Bader charges", "method": {"name": "r²SCAN, with Bader's analysis of the density", "program": "our DFT code", "known_error": "In our tests on over 100 crystals, our DFT code's and VASP's mean charges of an element differed by 0.01 e in the median, and by about 0.3 e at most, in perchlorates, where our DFT code's match a calculation with all the electrons."}, "notes": ["A Bader charge is not an oxidation state: in a salt it's usually smaller, and in an alloy it also counts how the atoms share the space.", "Our own script averages the atoms' charges, and gives any maximum of the density on a bond between two like atoms of a non-metal or metalloid to those atoms.", "Electrons between the atoms, as in an electride, count as an atom's unless the density has a maximum there.", "The values leave out spin–orbit coupling."], "values": {"mean_charges_e": {"Ni": 0.32, "Ir": -0.04}, "mean_basin_volumes_Å3": {"Ni": 9.8, "Ir": 14.4}}, "structure": {"cell": {"a": 8.09, "c": 3.816}, "sites": [["Ni", "2a", 0, 0, 0], ["Ir", "8h", 0.3329, 0.3329, 0], ["Ir", "8i", 0.3329, 0, 0]], "relaxed_in": "r²SCAN", "starting_structure": "a calculated one from the Alexandria database"}, "ground_state": {"method": "r²SCAN", "program": "our DFT code", "energy_above_hull_meV_per_atom": 33, "magnetic_order": "none"}, "run_times": {"this_property": ["Our DFT code, r²SCAN single point with Bader charges (9 atoms, 648 k-points): 28 s on 4 vCPUs (AMD EPYC)."]}}